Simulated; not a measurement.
{"fragment": "MoI", "formula": "MoI", "face": "Mo(111)", "about": "Part of a network of reactions for the thermal atomic layer deposition of Mo on itself. The slab was cut from the crystal at rev-vdW-DF2's lattice (a = 3.149 Å), and is 9.7 Å thick, with its lowest 50% of atoms held. In rev-vdW-DF2 its surface energy is 8% above that of the lowest face that was tried, (110). In rev-vdW-DF2's tests of this slab with Cl, CO and an adatom, a finer k-mesh than the energies' moved an energy of adsorption by up to 0.03 eV (1.5%), a wider cell (where the site was the same) by 0.010 eV (0.6%), and more held layers by 0.06 eV (3.7%), where the percentages are of those energies' mean size.", "method": "Plane-wave PAW DFT. rev-vdW-DF2 made the structures and vibrations, from starts that learned potentials proposed, and r²SCAN+rVV10, optB88-vdW and RPBE are single points on those structures. optB88-vdW is close kin to rev-vdW-DF2, so their agreement shows little, and RPBE has no dispersion, so it binds large fragments too weakly. A star marks what is adsorbed. Each fragment is alone in its cell on a clean face, where a film that grows is crowded and rough. Energies are electronic, with no zero-point energy unless they say so. The slab is Mo84, with its lowest 42 atoms held, in a cell of 1.20 nm² by 25 Å, with a dipole correction. Its k-mesh is 2×2 shifted for structures and 3×3 shifted for energies, which are extrapolated from a Gaussian smearing of 0.2 eV. Each energy had a search for lower electronic states. rev-vdW-DF2's also tested for a magnet, and the other methods have spin only where it found one. Free molecules and solids were relaxed in rev-vdW-DF2 too, in cells and meshes of their own, and each method has one cutoff for them and the slab. Atoms count as bonded within 1.22 times the sum of their covalent radii plus 0.1 Å, and hollows of different stacking aren't told apart. Wavenumbers are with the slab held still, so by the reduced mass the stretch of a bond to one of its atoms is too low, by up to about half where that atom is much the lighter.", "search": "The learned potential PET-MAD relaxed 40 starts, which were made by docking it at random sites. It then tried 16 changes to the lowest. Another learned potential relaxed 48 more starts. DFT relaxed 3 of the proposed structures.", "known_errors": ["Against 9 binding energies of H, O and small molecules on Ru, Rh and Ir, derived from measurements, the mean absolute error was 0.33 eV (29% of the mean size) in rev-vdW-DF2, 0.49 (43%) in r²SCAN+rVV10, 0.33 (29%) in optB88-vdW and 0.29 (25%) in RPBE. In rev-vdW-DF2, all of them were too strong. RPBE's error is mostly that of NH₃ and two alkanes, which it binds too weakly or not at all. In rev-vdW-DF2, 7 differences between them of over 0.2 eV (0.61 on average) were 25% off, and 100% had the right sign. So rev-vdW-DF2 missed our pass mark (0.2 eV and 25%, with differences under 50% off and 85% right in sign). Trends between faces are barely tested. No measured case had a halogen, a precursor or a large ligand, or was on Mo or a compound.", "In all 26 whole reactions that were checked against tabulated enthalpies (of metal halides, carbonyls and RuO₄), all four methods put the way from the gaseous precursor to the film too far uphill, by a mean 1.6 to 1.9 eV a molecule (47% to 57% of the mean size). Their spread doesn't show this error, and how it's shared among the steps is unknown.", "A random 75 early fragments were searched again, about three times as hard and from another seed. In rev-vdW-DF2 that found a state over 0.1 eV lower (3% of a mean formation energy) in 6 of them, by at most 0.8 eV. The larger ones among them had had about 50 to 65 starts on PET-MAD, where later ones have 112."], "formation_energy_eV": {"reaction": "Mo(solid) + HI(g) → MoI* + 0.5 H2(g)", "rev-vdW-DF2": -2.34, "r²SCAN+rVV10": -2.58, "optB88-vdW": -2.36, "RPBE": -1.88, "range": "0.70 eV, 31% of their mean size (0.24 eV without RPBE)", "signs": "agree"}, "in_rev-vdW-DF2": {"bonded": "Mo to 7 Mo; I to 3 Mo", "bonds_to_the_slab_Å": {"Mo1–Mo(s)": [2.41, 2.67, 2.7, 2.73, 3.01, 3.01, 3.01], "I2–Mo(s)": [2.88, 2.94, 3.31]}, "own_bonds_Å": {"Mo1–I2": 3.01}, "bader_charge_e": -0.49, "bader_charges_e": {"Mo1": -0.04, "I2": -0.45}, "work_function_eV": {"clean": 4.27, "with_it": 4.23}, "d_band_centre_of_the_bonded_atoms_when_clean_eV": -0.16, "largest_move_of_a_slab_atom_Å": 0.13, "wavenumbers_cm-1": "39 47 101 120 132 209", "poses_and_their_eV_above_it_on_the_structures_mesh": [["Mo to 7 Mo; I to 3 Mo", 0.0], ["Mo to 7 Mo; I to 1 Mo", 0.03]], "structure_Å": "Mo1 0.00 0.00 0.84; I2 1.50 -2.28 2.12; Mo(s) 0.02 0.01 -1.56; Mo(s) -2.54 0.52 -0.69; Mo(s) 1.72 1.96 -0.67; Mo(s) 0.86 -2.44 -0.68; Mo(s) -1.73 -1.91 0.06; Mo(s) -0.84 2.42 0.08; Mo(s) 2.59 -0.44 0.10; Mo(s) 1.69 -4.85 0.05"}, "run_times": ["a search for a fragment's poses with the learned potential PET-MAD (86 atoms): 215 s on 16 vCPUs (Intel Xeon).", "relaxations with a learned potential, and not DFT (86 atoms): 6 s on one shared H100.", "rev-vdW-DF2 relaxation of a slab, 4 runs (84 to 86 atoms): 71 to 284 s each on 16 vCPUs (AMD EPYC, Intel Xeon).", "rev-vdW-DF2 single point on a slab, with a search for lower electronic states, 4 runs (84 to 86 atoms): 55 to 929 s each on 16 vCPUs (AMD EPYC, Intel Xeon).", "r²SCAN+rVV10 single point on a slab, with a search for lower electronic states, 2 runs (84 to 86 atoms): 183 to 221 s each on 16 vCPUs (AMD EPYC).", "optB88-vdW single point on a slab, with a search for lower electronic states, 2 runs (84 to 86 atoms): 81 to 132 s each on 16 vCPUs (AMD EPYC, Intel Xeon).", "RPBE single point on a slab, with a search for lower electronic states, 2 runs (84 to 86 atoms): 168 to 237 s each on 16 vCPUs (Intel Xeon).", "rev-vdW-DF2 force constants of an adsorbate by finite differences in the DFT code (86 atoms): 609 s on 16 vCPUs (Intel Xeon)."]}